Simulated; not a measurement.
{"formula": "SrAu2Al3", "space_group": "C2/m", "property": "surface energy and work function", "of": {"face": "(0 0 1)", "terminations": ["Al, with Al at 0.22 Å and Au at 0.92 Å beneath it as cut", "Sr, with Au at 0.71 Å beneath it as cut"]}, "method": {"name": "r²SCAN on a slab", "program": "dft", "known_error": "In our r²SCAN tests, work functions were 0.2 eV too low on average and up to 0.7 (37 faces of 16 crystals), and five elements' mean surface energies within 21% of measurement; compounds' are untested."}, "notes": ["The surface stress is rough: in our test on one face of a metal, it went from 0.8 to 1.9 N/m with the mesh and the thickness.", "The cut breaks 21.9 Sr–Al (3.29 to 3.76 Å), 13.7 Au–Al (2.58 to 2.81 Å), 11.0 Al–Al (2.94 to 3.31 Å) and 5.5 Sr–Au (3.35 Å) bonds per nm², for the two new faces together.", "The slab's two sides differ, so its energy and stress are their means, and any pair of numbers is in the order of the terminations.", "The slab is bare and stoichiometric. A learned potential (PET-OMat) chose its cut and starting positions, from which r²SCAN relaxed it, with its middle held. A reconstruction may have been missed, and no other thickness was tried.", "The values leave out spin–orbit coupling."], "values": {"mean_surface_energy_J_per_m2": 1.08, "work_function_eV": [4.23, 2.63], "mean_tensile_surface_stress_averaged_over_directions_N_per_m": 0.3, "outer_atoms_move_out_from_slab_middle_A": [{"Al": -0.42}, {"Sr": -0.31}]}, "structure": {"cell": {"a": 17.054, "b": 4.275, "c": 10.475, "beta": 106.53}, "sites": [["Sr", "2a", 0, 0, 0], ["Sr", "4i", 0.1559, 0, 0.7063], ["Au", "4i", 0.1999, 0, 0.1256], ["Au", "4i", 0.3558, 0, 0.5451], ["Au", "4i", 0.4765, 0, 0.223], ["Al", "2d", 0, 0.5, 0.5], ["Al", "4i", 0.0445, 0, 0.3632], ["Al", "4i", 0.2124, 0, 0.3849], ["Al", "4i", 0.3291, 0, 0.0324], ["Al", "4i", 0.369, 0, 0.797]], "relaxed_in": "r²SCAN", "starting_structure": "a calculated one from the Alexandria database", "slab": {"atoms": 36, "thickness_A": 20.1, "surface_cell": {"a": 4.28, "b": 8.79, "gamma": 104.1}}}, "ground_state": {"method": "r²SCAN", "program": "dft", "energy_above_hull_meV_per_atom": 25, "magnetic_order": "none"}, "notes_on_the_results": {"notes": ["Another cut of this face gives 1.05 J/m², as the mean of its two sides."]}, "run_times": {"this_property": ["The learned potential PET-OMat, first guess at the structure, which DFT may not use (18 atoms): 9 s on 4 vCPUs (Intel Xeon).", "The learned potential PET-OMat, screening and relaxations of candidate slabs, 3 runs (at most 112 atoms): from 38 s (1 face) to 6.8 min (14 faces) on 16 vCPUs, summing to 8.7 min.", "r²SCAN relaxation in a fixed cell, 4 runs (cell with vacuum): from 97 s (72 atoms, 15 k-points, 5 steps) to 4.7 min (90 atoms, 12 k-points, 7 steps) on 16 vCPUs, summing to 15 min.", "r²SCAN single point, 8 runs: from 1.8 min (18 atoms, 637 k-points) to 7.3 min (72 atoms, 28 k-points, cell with vacuum) on 16 vCPUs (Intel Xeon), summing to 26 min.", "Together these used 13 vCPU-hours.", "These runs were for 4 cuts of its faces together."]}}